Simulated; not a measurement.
{"formula": "K3NaMg2Pb2", "space_group": "Pm", "property": "band gap", "method": {"name": "HSE06, without phonons or spin–orbit coupling, but for the values that name the coupling", "program": "dft", "known_error": "In our tests HSE06 closed several narrow gaps, of up to 0.3 eV, and an optical one of 0.75 eV. A zero can also be false where the real crystal has a lower symmetry."}, "caution": "The crystal's structure or ground state is in some doubt; see the notes after the results.", "structure": {"cell": {"a": 6.948, "b": 6.396, "c": 6.987, "beta": 101.74}, "sites": [["K", "1a", 0, 0, 0], ["K", "1a", 0.3585, 0, 0.6695], ["K", "1b", 0.0767, 0.5, 0.3922], ["Na", "1b", 0.7023, 0.5, 0.7176], ["Mg", "2c", 0.5473, 0.25, 0.2043], ["Pb", "1a", 0.8104, 0, 0.4734], ["Pb", "1b", 0.2944, 0.5, 0.9268]], "relaxed_in": "r²SCAN", "starting_structure": "a calculated one from the Open Quantum Materials Database"}, "values": {"band_gap_eV": 0.0, "band_gap_with_spin_orbit_eV": 0.0}, "ground_state": {"method": "r²SCAN", "program": "dft", "energy_above_hull_meV_per_atom": 31, "band_gap_eV": 0.0, "band_gap_with_spin_orbit_eV": 0.0, "magnetic_order": "none"}, "notes_on_the_results": {"notes": ["The valence and conduction bands overlap, by at least 0.08 eV.", "When HSE06 is made self-consistent with spin–orbit coupling, any gap is still under 0.05 eV.", "The remaining notes are on the crystal's structure and ground state.", "The ground state's bands, in r²SCAN, touch or overlap only slightly, and that functional can close a real gap."]}, "run_times": {"this_property": ["HSE06 single point with band energies (8 atoms, 54 k-points, bands at 11 k-points): 39 s on 16 vCPUs (Intel Xeon).", "HSE06+SOC single point with band energies (8 atoms, 54 k-points, bands at 3 k-points): 3.1 min on 32 vCPUs (Intel Xeon).", "Together these used 1.8 vCPU-hours."]}}